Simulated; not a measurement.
{"material": "amorphous SiO₂/largely crystalline HfO₂ with an oxide layer of 75% Gd and 25% Ge", "family": "dipole layers between amorphous silica and largely crystalline hafnia", "design": {"dopant": "Ge", "codopant": "Gd", "share": 75}, "added_cations_1e14_per_cm2": {"Gd": 5.44, "Ge": 1.81}, "method": "Learned potentials made this structure. NEP89 quenched the two films, and PET-MAD relaxed them, and then, with every mass set to 25 u, melted the middle of the stack at 5000 K, held it at 3200 K for 4.5 ps, cooled it to 1400 K in 9 ps and then to 100 K, and relaxed it. r²SCAN in VASP at 420 eV (PAW, Γ point, dipole correction) then relaxed it for up to 12 steps, towards 0.12 eV/Å. Atoms tagged 0 stayed where the potentials put them, and those tagged 2 moved as one body. A threshold shift is the vacuum step of a blank, which is the same stack with a layer of HfO₂, less this stack's. The learned potential is poor for open 4f shells, so it melted Y in place of Gd, and only the DFT relaxation tells the two apart. There Gd is trivalent, with its 4f electrons held in the core, so their levels are left out of the gap. Our DFT code has no PAW file of Eu, Gd or Yb with 4f in the core, so VASP calculated these cells. The undoped ones are our DFT code's.", "check_against_measurements": "This method missed its check: for six elements, differences between mean shifts were 0.32 V off, where 0.25 was allowed and predicting no change gives 0.44. That supports a large change's direction, and not its size. The other quantities are unchecked. Measured with Gd alone, in other stacks: about −0.35 V from a cap of unknown dose, though +0.11 V without the gate's silicon overlayer (Caraveo-Frescas et al., Applied Physics Letters, 2012). No measured shift was compared for Ge.", "limits": "There is no silicon channel, gate metal or fixed charge, and the layer was put at the interface by hand. The potentials have no explicit long-range electrostatics. PET-MAD's energies favour large dipoles more than r²SCAN's do, so it probably exaggerates differences between layers. The slab's free faces can set its gap. The melt's height is fixed by an assumed volume for each oxide, which the added thickness mostly repeats.", "note": "This is one small glass. Its step scatters from glass to glass by 0.6 to 1.2 V, depending on the layer, so only the mean of many is a prediction. A state's shares are of its weight inside VASP's PAW spheres, and another division would give other shares.", "zero_of_the_shifts": "The blank only adds HfO₂ to HfO₂, which should shift nothing, yet its vacuum step lies 0.26 ± 0.05 V from that of the stack with no layer, for an unknown cause. So the zero of these shifts is unsure by about that much, and those from the blank were mostly more negative than the measured ones.", "threshold_shift_of_all_cells_V": {"mean": -0.382, "standard_error": 0.074, "cells": 127, "mean_from_the_stack_with_no_layer": -0.122}, "left_out_of_the_mean_because": "the gap was under 0.2 eV", "r2SCAN": {"vacuum_step_hafnia_less_silica_eV": -3.294, "slab_gap_eV": 0.039, "highest_filled_state_shares": {"O": 0.99, "Si": 0.01, "Hf": 0.0, "Gd": 0.0, "Ge": 0.0}, "lowest_empty_state_shares": {"O": 0.14, "Si": 0.0, "Hf": 0.86, "Gd": 0.0, "Ge": 0.0}, "threshold_shift_V": 1.503, "largest_force_left_eV_per_angstrom": 0.94, "dopants": {"Gd": {"effective_coordination_number": 5.29, "oxygen_bond_angstrom": 2.278, "share_of_its_oxygens_on_Si": 0.54, "share_of_its_oxygens_on_Hf": 0.46}, "Ge": {"effective_coordination_number": 3.93, "oxygen_bond_angstrom": 1.762, "share_of_its_oxygens_on_Si": 0.75, "share_of_its_oxygens_on_Hf": 0.0}}, "Si_O_Si_bridges": 39, "oxygens_on_one_Si": 18, "O_O_bonds": 0}, "structure_from_the_learned_potentials": {"cell_angstrom": [10.5, 10.5, 29.0], "elements": "O O Si O Si O Si O O O O Si O Si O O Si O O O O O O Si O O O O Si O O O Si Si Si O O Si O O Si O Si O O Si Si O O Si O Si Si O Si Si O O O O O O O O O O O Si O O Si Si Hf O O Hf O Hf Hf O O O O O O Hf O Hf O O O O O Hf Hf O Hf Hf O O Hf Hf O O Hf Hf Hf O O Hf O Hf O O O O O O Hf Hf O O O Hf O Hf O O O O O O O O O O O O Hf O O O Hf Hf O O O Gd O Gd Gd O O O O O Gd O Gd Ge O Ge O O Gd", "tags": "111000110001001010101111110011110111101001001100010100001011100110110101222222112212222211212222122111211211212111222212121211211121111121121121111111111111111111111", "positions_angstrom": [[7.84, 3.095, 10.203], [3.804, 3.896, 12.127], [0.873, 6.646, 11.025], [10.055, 2.446, 8.859], [4.059, 4.326, 5.909], [10.076, 6.903, 7.701], [2.811, 4.781, 15.705], [6.767, 0.874, 13.74], [9.13, 8.247, 5.822], [6.52, 6.773, 7.664], [8.006, 0.011, 5.754], [4.949, 9.091, 10.839], [5.602, 4.932, 5.843], [1.937, 6.441, 5.601], [1.349, 7.441, 9.674], [5.473, 0.71, 6.492], [8.636, 6.155, 13.529], [7.048, 4.171, 7.896], [8.172, 7.031, 12.18], [9.766, 10.467, 7.607], [9.114, 0.797, 10.269], [5.615, 8.041, 9.817], [4.048, 10.102, 9.947], [3.022, 0.817, 9.374], [5.335, 3.949, 9.924], [9.921, 6.023, 10.606], [3.003, 5.303, 5.063], [2.064, 6.485, 7.226], [9.308, 2.494, 10.376], [10.067, 5.291, 13.485], [3.425, 2.15, 10.22], [2.681, 5.31, 14.128], [3.913, 1.186, 6.336], [8.418, 6.617, 10.6], [6.864, 4.162, 9.497], [6.136, 9.99, 11.623], [0.765, 7.778, 12.19], [9.46, 9.825, 6.117], [7.32, 5.56, 10.169], [7.665, 1.368, 7.949], [1.809, 9.397, 5.858], [8.181, 7.891, 9.627], [6.841, 5.403, 6.84], [6.835, 9.361, 7.868], [1.494, 5.57, 16.286], [2.442, 4.455, 12.718], [6.793, 7.977, 8.723], [0.389, 10.054, 5.333], [3.007, 0.001, 5.626], [2.64, 1.651, 16.398], [3.948, 2.685, 5.617], [4.527, 3.024, 10.959], [1.074, 7.456, 8.062], [0.328, 6.162, 5.296], [9.141, 1.09, 8.623], [9.542, 6.713, 6.174], [1.438, 3.293, 13.267], [3.537, 4.511, 7.39], [5.658, 2.125, 11.679], [2.903, 1.466, 18.008], [1.801, 5.456, 11.612], [3.166, 1.264, 7.781], [1.465, 8.93, 7.421], [4.33, 8.142, 12.039], [5.123, 6.388, 14.114], [2.218, 7.992, 5.096], [1.555, 10.369, 13.518], [5.678, 0.808, 12.575], [8.254, 5.712, 6.061], [1.577, 0.356, 9.882], [6.946, 0.243, 6.998], [4.656, 7.838, 13.659], [9.79, 8.866, 23.5], [2.786, 2.369, 21.931], [8.035, 4.773, 23.926], [8.039, 0.959, 22.411], [9.784, 2.371, 21.928], [4.537, 0.959, 22.414], [6.248, 2.286, 19.718], [7.989, 1.192, 20.314], [2.786, 7.617, 21.914], [1.038, 10.011, 23.932], [7.157, 8.627, 17.91], [8.041, 10.015, 23.932], [9.788, 5.089, 22.112], [6.289, 8.868, 23.504], [6.287, 10.344, 22.122], [1.04, 6.204, 22.394], [6.611, 1.255, 17.999], [2.777, 6.822, 18.324], [4.535, 10.014, 23.937], [8.023, 9.058, 20.226], [9.793, 7.617, 21.912], [2.788, 3.622, 23.512], [6.287, 3.625, 23.508], [8.036, 2.329, 23.883], [2.982, 2.458, 19.782], [9.786, 3.623, 23.51], [9.789, 10.343, 22.116], [9.472, 10.213, 12.894], [8.09, 5.253, 18.179], [1.018, 5.594, 18.359], [4.539, 2.327, 23.888], [1.241, 9.04, 19.745], [6.395, 7.788, 19.695], [1.038, 0.958, 22.41], [9.538, 2.629, 19.781], [9.497, 1.323, 18.286], [1.038, 7.568, 23.87], [9.774, 7.898, 19.83], [1.038, 4.767, 23.928], [4.28, 5.38, 18.579], [4.118, 0.481, 12.913], [6.169, 6.059, 18.505], [6.288, 5.09, 22.106], [8.041, 7.575, 23.865], [6.283, 2.37, 21.927], [2.79, 5.087, 22.114], [2.984, 8.028, 19.91], [8.039, 6.208, 22.392], [9.765, 6.741, 18.012], [4.539, 4.771, 23.928], [7.562, 5.071, 13.899], [2.788, 8.866, 23.502], [1.044, 1.643, 20.093], [8.8, 8.126, 16.531], [1.034, 2.324, 23.885], [4.424, 6.421, 20.322], [2.716, 3.177, 15.886], [4.189, 5.232, 16.471], [6.29, 7.62, 21.913], [4.769, 3.589, 19.328], [2.407, 4.232, 18.922], [0.873, 6.454, 20.216], [4.7, 8.897, 19.596], [9.656, 9.258, 18.194], [4.542, 7.574, 23.865], [4.526, 1.253, 20.323], [7.983, 10.37, 18.642], [2.788, 10.342, 22.118], [10.046, 4.206, 18.614], [1.137, 1.089, 16.302], [4.538, 6.206, 22.393], [6.209, 5.127, 15.381], [8.184, 6.481, 20.127], [0.283, 8.676, 15.814], [8.317, 9.961, 15.67], [7.642, 9.273, 13.463], [3.168, 8.379, 14.331], [0.871, 0.178, 18.333], [7.119, 2.016, 15.713], [9.952, 2.997, 11.714], [3.591, 0.603, 15.586], [7.373, 3.938, 16.851], [9.023, 7.447, 14.444], [9.406, 2.462, 14.534], [0.548, 9.964, 11.5], [5.688, 3.314, 14.979], [10.254, 0.27, 14.828], [10.189, 3.472, 13.385], [7.713, 6.4, 16.429], [3.173, 10.203, 14.135], [7.754, 3.676, 19.617], [5.666, 8.928, 14.216], [1.042, 7.271, 14.458]]}, "structure_after_r2SCAN": {"cell_angstrom": [10.5, 10.5, 29.0], "elements": "O O Si O Si O Si O O O O Si O Si O O Si O O O O O O Si O O O O Si O O O Si Si Si O O Si O O Si O Si O O Si Si O O Si O Si Si O Si Si O O O O O O O O O O O Si O O Si Si Hf O O Hf O Hf Hf O O O O O O Hf O Hf O O O O O Hf Hf O Hf Hf O O Hf Hf O O Hf Hf Hf O O Hf O Hf O O O O O O Hf Hf O O O Hf O Hf O O O O O O O O O O O O Hf O O O Hf Hf O O O Gd O Gd Gd O O O O O Gd O Gd Ge O Ge O O Gd", "tags": "111000110001001010101111110011110111101001001100010100001011100110110101222222112212222211212222122111211211212111222212121211211121111121121121111111111111111111111", "positions_angstrom": [[7.855, 3.167, 10.241], [3.797, 3.905, 12.09], [0.845, 6.623, 10.966], [10.055, 2.446, 8.859], [4.059, 4.326, 5.909], [10.076, 6.903, 7.701], [2.736, 4.857, 15.54], [6.711, 0.906, 13.606], [9.13, 8.247, 5.822], [6.52, 6.773, 7.664], [8.006, 0.011, 5.754], [4.874, 9.117, 10.747], [5.602, 4.932, 5.843], [1.937, 6.441, 5.601], [1.318, 7.506, 9.679], [5.473, 0.71, 6.492], [8.614, 6.152, 13.464], [7.048, 4.171, 7.896], [8.147, 7.029, 12.135], [9.766, 10.467, 7.607], [9.059, 0.796, 10.255], [5.584, 8.045, 9.79], [3.965, 10.123, 9.894], [2.98, 0.871, 9.335], [5.316, 4.041, 9.893], [9.894, 6.009, 10.557], [3.003, 5.303, 5.063], [2.064, 6.485, 7.226], [9.296, 2.496, 10.353], [10.041, 5.312, 13.396], [3.405, 2.2, 10.17], [2.677, 5.402, 13.986], [3.913, 1.186, 6.336], [8.407, 6.632, 10.554], [6.852, 4.183, 9.481], [6.06, 10.016, 11.525], [0.72, 7.727, 12.156], [9.46, 9.825, 6.117], [7.296, 5.607, 10.114], [7.665, 1.368, 7.949], [1.809, 9.397, 5.858], [8.178, 7.942, 9.636], [6.841, 5.403, 6.84], [6.835, 9.361, 7.868], [1.398, 5.63, 16.098], [2.431, 4.487, 12.624], [6.793, 7.977, 8.723], [0.389, 10.054, 5.333], [3.007, 0.001, 5.626], [2.596, 1.727, 16.222], [3.948, 2.685, 5.617], [4.506, 3.085, 10.878], [1.074, 7.456, 8.062], [0.328, 6.162, 5.296], [9.141, 1.09, 8.623], [9.542, 6.713, 6.174], [1.44, 3.348, 13.251], [3.537, 4.511, 7.39], [5.65, 2.165, 11.555], [2.824, 1.529, 17.834], [1.772, 5.422, 11.49], [3.166, 1.264, 7.781], [1.465, 8.93, 7.421], [4.231, 8.202, 11.961], [5.113, 6.51, 14.006], [2.218, 7.992, 5.096], [1.496, 10.399, 13.376], [5.617, 0.857, 12.445], [8.254, 5.712, 6.061], [1.519, 0.486, 9.86], [6.946, 0.243, 6.998], [4.568, 7.936, 13.572], [9.666, 9.086, 23.218], [2.662, 2.589, 21.649], [7.911, 4.993, 23.644], [7.915, 1.179, 22.129], [9.661, 2.591, 21.646], [4.413, 1.179, 22.132], [6.122, 2.484, 19.455], [7.858, 1.362, 20.037], [2.663, 7.837, 21.632], [0.914, 10.231, 23.65], [7.018, 8.766, 17.696], [7.917, 10.235, 23.65], [9.665, 5.309, 21.83], [6.165, 9.088, 23.222], [6.163, 10.564, 21.84], [0.916, 6.424, 22.112], [6.467, 1.408, 17.762], [2.643, 6.955, 18.064], [4.411, 10.234, 23.655], [7.866, 9.232, 19.986], [9.669, 7.837, 21.63], [2.665, 3.842, 23.23], [6.164, 3.845, 23.226], [7.912, 2.549, 23.601], [2.863, 2.607, 19.519], [9.663, 3.843, 23.228], [9.666, 10.563, 21.834], [9.388, 10.218, 12.746], [7.97, 5.422, 17.989], [0.894, 5.738, 18.129], [4.416, 2.547, 23.606], [1.132, 9.161, 19.488], [6.236, 7.974, 19.422], [0.914, 1.178, 22.128], [9.41, 2.79, 19.506], [9.332, 1.498, 17.998], [0.914, 7.788, 23.588], [9.665, 8.083, 19.59], [0.915, 4.987, 23.646], [4.153, 5.534, 18.352], [4.038, 0.588, 12.764], [6.032, 6.206, 18.29], [6.164, 5.31, 21.824], [7.917, 7.795, 23.583], [6.16, 2.59, 21.645], [2.666, 5.307, 21.832], [2.859, 8.19, 19.631], [7.915, 6.428, 22.11], [9.662, 6.889, 17.805], [4.416, 4.991, 23.646], [7.516, 5.09, 13.839], [2.664, 9.086, 23.22], [0.903, 1.778, 19.861], [8.715, 8.249, 16.35], [0.91, 2.544, 23.603], [4.288, 6.618, 20.063], [2.679, 3.267, 15.786], [4.097, 5.352, 16.294], [6.166, 7.84, 21.631], [4.633, 3.726, 19.037], [2.284, 4.372, 18.692], [0.758, 6.627, 19.962], [4.564, 9.053, 19.282], [9.502, 9.415, 18.004], [4.418, 7.794, 23.583], [4.431, 1.435, 20.073], [7.818, 10.533, 18.387], [2.664, 10.562, 21.836], [9.922, 4.362, 18.373], [1.096, 1.193, 16.072], [4.415, 6.426, 22.111], [6.112, 5.238, 15.246], [8.056, 6.671, 19.872], [0.206, 8.8, 15.747], [8.199, 9.987, 15.497], [7.547, 9.265, 13.289], [3.081, 8.439, 14.243], [0.702, 0.344, 18.096], [7.089, 2.17, 15.483], [9.996, 2.881, 11.712], [3.553, 0.691, 15.425], [7.259, 4.085, 16.709], [9.016, 7.445, 14.374], [9.343, 2.548, 14.495], [0.487, 9.862, 11.336], [5.534, 3.437, 14.868], [10.142, 0.358, 14.646], [10.183, 3.504, 13.336], [7.578, 6.539, 16.26], [3.128, 10.269, 13.986], [7.648, 3.84, 19.399], [5.51, 9.088, 14.131], [0.995, 7.359, 14.363]]}, "run_times": ["melt and quench of 2 cells with the learned potential PET-MAD, 64 runs (165 atoms): 3,140 to 6,475 s each on 4 vCPUs (AMD EPYC, Intel Xeon).", "r²SCAN relaxation in VASP, 128 runs (165 atoms): 1,196 to 7,557 s each on 16 vCPUs (AMD EPYC, Intel Xeon).", "HSE06 single point in VASP, 4 runs (165 atoms): 1,632 to 2,377 s each on 16 vCPUs (AMD EPYC)."]}